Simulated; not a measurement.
{"formula": "Yb2Ge2O7", "space_group": "Fd-3m", "property": "lattice thermal conductivity", "of": {"temperature_K": 600}, "method": {"name": "the phonons' Boltzmann equation with three-phonon, four-phonon and isotope scattering but none by spins, and wave-like tunnelling between branches, on forces from r²SCAN", "program": "The DFT code, phono3py 4.13 and FourPhonon 1.3, with our own scripts for the force constants", "known_error": "In our test of r²SCAN near 300 K on 7 crystals with such strongly damped phonons, it was typically a factor of 1.4 from the measured value, and mostly too low. None of those was a metal or a magnet, or held hydrogen."}, "notes": ["The conductivity is a mean over directions, for the perfect lattice as it is at 0 K, whether or not that survives to this temperature.", "The force constants were fitted to the forces in 32 randomly displaced supercells, with Born charges found by perturbation theory with PBEsol+U, on the crystal as relaxed in that, with a U of 5.4 eV on Yb.", "The forces are those of the ferromagnetic state that was calculated, at 0 K. Heat that the spins carry is left out, and so is their scattering of phonons. That scattering would lower the lattice's part, above all where the spins are disordered. In our test at 300 K, MnF₂, MnO and MnTe, and NiO and Fe₂O₃ with a U, came out at 0.7 to 1.4 times their measured conductivities, but Cr₂O₃ at 3.4 times.", "The strongest bonds set the cubic forces' share, which says little of a loosely held atom.", "The carriers' medians are weighted by the heat that each mode carries, and that of the free path needn't be the product of the other two. These medians follow whichever modes still carry the heat, so more scattering can raise them.", "Branches are counted from the lowest at each wavevector.", "The phonons' mesh has 343 wavevectors, and a listed mode's share of the heat is that of all its equivalent wavevectors together. The modes nearest Γ also stand for the longer waves that the mesh misses, so their shares, and those of the lowest frequencies, depend on the mesh.", "Tunnelling between branches is in the conductivity, and is left out of the shares of the heat and of the medians.", "The heat capacity and the diffusivity too are the vibrations' alone.", "Wavevectors q are in the reciprocal axes of the conventional cell.", "The values leave out spin–orbit coupling.", "The remaining notes are on the crystal's structure and ground state.", "r²SCAN binds trivalent Yb too weakly, by about 0.6 eV for each Yb atom beyond its usual error, and divalent YbCl₂ by 0.4, in our tests against measurement. It also puts Yb's filled 4f levels too high, which narrows the gap of a compound of divalent Yb or closes it.", "Beside the open 4f shell of trivalent Ce, Eu or Yb, the gap in r²SCAN usually opens at the 4f levels, and was 4 to 8 times too narrow in our tests on five oxides.", "With spin–orbit coupling a gap in r²SCAN is usually too narrow, so it needn't be nearer the real one than the gap without.", "r²SCAN can choose the wrong magnetic order, or give one to a crystal that really has none."], "caution": "Some of these results are doubtful; see the notes after them.", "structure": {"origin_choice": 2, "cell": {"a": 9.83}, "sites": [["Yb", "16c", 0, 0, 0], ["Ge", "16d", 0.5, 0.5, 0.5], ["O", "8a", 0.125, 0.125, 0.125], ["O", "48f", 0.4222, 0.125, 0.125]], "relaxed_in": "r²SCAN", "starting_structure": "a measured one from the Crystallography Open Database"}, "values": {"conductivity_W_per_m_K": 3.6, "isotopically_pure_conductivity_W_per_m_K": 3.6, "conductivity_in_100_nm_grains_W_per_m_K": 2.7, "frequency_below_which_heat_is_carried_in_100_nm_grains_cm-1": {"50%": 76, "90%": 315}, "percent_of_heat_by_the_lowest_three_branches_in_100_nm_grains": 52, "lattice_thermal_diffusivity_mm2_per_s": 1.0, "isochoric_heat_capacity_MJ_per_m3_K": 3.53, "heat_carriers": {"median_free_path_nm": 24, "median_speed_km_per_s": 3.4, "median_lifetime_ps": 7.6, "percent_of_heat_capacity_that_carries_half_the_heat": 0.32}, "frequency_below_which_heat_is_carried_cm-1": {"50%": 61, "90%": 246}, "percent_of_heat_by_frequency_cm-1": {"0 to 50": 24, "50 to 100": 48, "100 to 150": 5, "150 to 200": 7, "200 to 250": 7, "250 to 300": 2, "300 to 350": 1, "350 to 400": 1, "400 to 450": 1, "over 450": 4}, "percent_of_heat_by_branch": {"1": 18, "2": 22, "3": 24, "4": 0, "5": 1, "6": 7, "7 to 66": 27}, "modes_that_carry_the_most_heat": [{"branch": 3, "at": "q = (2/7, 0, 0)", "equivalent_wavevectors": 6, "frequency_cm-1": 64, "speed_km_per_s": 6.0, "lifetime_ps": 20, "percent_of_heat": 13.1}, {"branch": 3, "at": "q = (1/7, 1/7, 1/7)", "equivalent_wavevectors": 8, "frequency_cm-1": 55, "speed_km_per_s": 6.2, "lifetime_ps": 9.7, "percent_of_heat": 9.6}, {"branch": 2, "at": "q = (1/7, 1/7, 1/7)", "equivalent_wavevectors": 8, "frequency_cm-1": 32, "speed_km_per_s": 3.6, "lifetime_ps": 25, "percent_of_heat": 8.5}, {"branch": 1, "at": "q = (1/7, 1/7, 1/7)", "equivalent_wavevectors": 8, "frequency_cm-1": 32, "speed_km_per_s": 3.6, "lifetime_ps": 25, "percent_of_heat": 8.5}, {"branch": 2, "at": "q = (2/7, 2/7, 0)", "equivalent_wavevectors": 12, "frequency_cm-1": 51, "speed_km_per_s": 3.1, "lifetime_ps": 20, "percent_of_heat": 5.8}, {"branch": 6, "at": "q = (2/7, 2/7, 0)", "equivalent_wavevectors": 12, "frequency_cm-1": 86, "speed_km_per_s": 5.0, "lifetime_ps": 4.7, "percent_of_heat": 3.5}, {"branch": 2, "at": "q = (3/7, 1/7, 1/7)", "equivalent_wavevectors": 24, "frequency_cm-1": 58, "speed_km_per_s": 3.0, "lifetime_ps": 5.2, "percent_of_heat": 2.5}, {"branch": 1, "at": "q = (3/7, 1/7, 1/7)", "equivalent_wavevectors": 24, "frequency_cm-1": 56, "speed_km_per_s": 2.8, "lifetime_ps": 5.5, "percent_of_heat": 2.4}], "heat_capacity_weighted_anharmonic_linewidth_percent_of_frequency": 4.3, "cubic_forces_at_classical_thermal_displacements_percent_of_harmonic": 17, "four_phonon_percent_of_heat_carrying_phonons_scattering": 12, "tunnelling_percent_of_conductivity": 21}, "ground_state": {"method": "r²SCAN", "program": "dft", "energy_above_hull_meV_per_atom": 0, "magnetic_order": "ferromagnetic", "kind_of_order_is_decided_in_this_method": false}, "notes_on_the_results": {"notes": ["The conductivity would be 14% higher without four-phonon scattering, and unchanged in the relaxation-time approximation.", "Our own correction for the longest sound waves, which phono3py's mesh samples poorly, gives 16% of the conductivity.", "The grains' walls are taken to scatter every phonon. The conductivity in grains includes 0.76 W/(m K) of tunnelling, which was calculated again with the walls' scattering added to the modes' widths.", "Tunnelling isn't calculated again for the mean values without four-phonon scattering and with one isotope of each element, but is held at 0.76 W/(m K).", "By the fitted force constants, the lowest optical mode at Γ is 72 cm⁻¹, with 99% of its kinetic energy on Yb; and the lowest mode of the waves that double the cell, at L, is 72 cm⁻¹, moving the atoms mostly across the wavevector, with 100% of its kinetic energy on Yb. A mode can be low because its atoms are heavy, so these shares needn't show which atom is held most loosely.", "At 600 K its phonons are strongly damped. Heat then also shifts their frequencies, which is left out, and can change the value by a third or more.", "The fitted force constants give no imaginary phonon.", "Its harmonic spectrum, by frozen waves, isn't settled, since shifts of the atoms by about 0.003 Å changed the energy or the moments by more than harmonic forces allow. So its stability isn't known, and the same may have spoilt the numbers here.", "The remaining notes are on the crystal's structure and ground state.", "The magnetic order is undecided, since the lowest states are too close to rank with confidence.", "The gap depends on the order: in r²SCAN and on the same k-points, another state, with opposed spins and no net moment, has a gap that is 0.08 eV wider."]}, "run_times": {"this_property": ["Drawing of randomly displaced supercells: 1 s on 4 vCPUs (AMD EPYC).", "r²SCAN single point, 36 runs (spin-polarised): from 28 s (66 atoms, 9 k-points) to 2.6 min (110 atoms, 16 k-points) on 16 vCPUs (AMD EPYC), summing to 44 min.", "PBEsol+U single point, 5 runs (22 atoms, spin-polarised): from 8 s (3×3×3 k-mesh, light settings) to 40 s (6×6×6 k-mesh) on 4 vCPUs (AMD EPYC), summing to 1.8 min.", "PBEsol+U search for the lowest filling of the orbitals, 2 runs (22 atoms, 16 k-points, spin-polarised, light settings): 8 s to 2.1 min each on 4 vCPUs (AMD EPYC).", "PBEsol+U relaxation (22 atoms, 4×4×4 k-mesh, spin-polarised, 5 steps): 94 s on 4 vCPUs (AMD EPYC).", "PBEsol+U single point with band energies (22 atoms, 6×6×6 k-mesh, bands at 21 k-points, spin-polarised): 20 s on 16 vCPUs (AMD EPYC).", "PBEsol+U single point with band energies (22 atoms, 6×6×6 k-mesh, bands at 13 k-points, spin-polarised): 56 s on 4 vCPUs (AMD EPYC).", "PBEsol+U DFPT permittivity and Born charges with their ground state (22 atoms, 4×4×4 k-mesh, 4×4×4 k-mesh for the field's response in a reduced basis, spin-polarised): 2.4 min on 16 vCPUs (AMD EPYC).", "phono3py and FourPhonon, phonon Boltzmann transport with three-phonon scattering and randomly sampled four-phonon processes, after a fit of force constants to given forces (22 atoms, 343 three-phonon q-points): 99 s on 16 vCPUs (AMD EPYC).", "Together these used 13 vCPU-hours."]}}